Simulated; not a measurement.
{"formula": "Na3TbY2Te6", "space_group": "C2/m", "property": "band gap", "method": {"name": "HSE06, without phonons or spin–orbit coupling, but for the values that name the coupling", "program": "our DFT code", "known_error": "In our tests on six semiconductors with 4f electrons in the core, HSE06's gap was narrower than the measured one, mostly an edge of absorption, by 0.35 eV on average and by up to 0.6."}, "notes": ["HSE06's band edges were sought on its k-mesh, at points where the ground state's bands lie at or near their edges, and where its own levels pointed to a narrower gap. So a place that symmetry doesn't fix is usually taken from those bands, and is only rough.", "Real 4f levels can lie within the gap, and absorb light below it.", "Coordinates of k are in the reciprocal axes of the conventional cell.", "The remaining notes are on the crystal's structure and ground state.", "Tb is calculated as trivalent, with its 4f electrons held in the core, so their moment and levels are left out. Its PAW file is pslibrary's, regenerated with an added f projector that was set by agreement with VASP.", "The ground state's values with spin–orbit coupling are our DFT code's without it, plus the changes that VASP finds in r²SCAN, since our DFT code can't add it with our PAW files that hold 4f electrons in the core."], "caution": "The crystal's structure or ground state is in some doubt; see the notes after the results.", "values": {"band_gap_eV": 1.8, "gap_type": "indirect", "valence_top_at": "Γ", "conduction_bottom_at": "zone-boundary point k = (0, 1, 0)", "least_direct_gap_eV": 2.46, "least_direct_gap_at": "near k = (0.01, 0.8, 0)", "band_gap_with_spin_orbit_eV": 1.51, "least_direct_gap_with_spin_orbit_eV": 2.33}, "structure": {"cell": {"a": 7.62, "b": 13.196, "c": 7.851, "beta": 108.87}, "sites": [["Na", "2a", 0, 0, 0], ["Na", "4g", 0, 0.3334, 0], ["Tb", "2d", 0, 0.5, 0.5], ["Y", "4h", 0, 0.1667, 0.5], ["Te", "4i", 0.2449, 0, 0.736], ["Te", "8j", 0.2456, 0.3331, 0.736]], "relaxed_in": "r²SCAN+rVV10", "starting_structure": "a calculated one from the Alexandria database"}, "ground_state": {"method": "r²SCAN+rVV10", "program": "our DFT code", "energy_above_hull_meV_per_atom": 0, "band_gap_eV": 1.46, "band_gap_with_spin_orbit_eV": 1.16, "magnetic_order_without_4f_moments": "none"}, "notes_on_the_results": {"notes": ["The gap with spin–orbit coupling is HSE06's, less the 0.29 eV that the coupling takes from the gap in VASP's r²SCAN on this structure. That is only an estimate, and may be too wide, since VASP's band edges weren't searched for. The least direct gap with it is estimated in the same way. The coupling can't be added in our DFT code, since our PAW files with 4f electrons in the core are only scalar-relativistic.", "The remaining notes are on the crystal's structure and ground state.", "The ground state's band edges weren't searched for again with spin–orbit coupling, so its gap with that may be too wide."]}, "run_times": {"this_property": ["Our DFT code, HSE06 single point with band energies (12 atoms, 36 k-points, bands at 5 k-points): 4.2 min on 16 vCPUs (Intel Xeon)."]}}